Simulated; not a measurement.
{"formula": "GaO(OH)", "space_group": "Pmn2_1", "property": "Raman spectrum", "method": {"name": "harmonic modes at Γ, from force constants, Born charges and Raman tensors by perturbation theory in r²SCAN, with Placzek's formula for a powder's areas at 532 nm and 300 K, off resonance", "program": "The DFT code, with our own scripts for the modes, their symmetries and their areas", "known_error": "In our tests on 40 insulators, half of 110 measured Raman lines were met within 1.4%, and nine in ten within 7%; the line of largest area was the one that is measured strongest in 8 of 10 crystals (whose spectra we took from memory), and no efficiency was set against a measured one."}, "notes": ["Strongest means of largest area. Widths aren't calculated, and a narrow line may stand taller.", "Only a few kinds of bond are examined in naming a mode's motion, so it may also stretch others.", "Stability away from Γ wasn't calculated.", "The remaining notes are on the crystal's structure and ground state.", "A real form can lie above another if it is made at high pressure or temperature. DFT can also misrank two forms, as r²SCAN puts rutile above anatase, and hcp Co above bcc.", "The gap in r²SCAN is typically 20 to 30% too narrow, by our tests."], "values": {"lines_allowed_by_symmetry": 21, "strongest_line_cm-1": 2777, "strongest_line_percent_of_area": 39, "strongest_line_efficiency_1e-9_per_cm_per_sr": 89, "total_efficiency_1e-9_per_cm_per_sr": 230, "lines": [{"frequency_cm-1": 158, "symmetry": "A2", "area_percent_of_strongest": "<1", "kinetic_energy_and_motion": "Ga 90%"}, {"frequency_cm-1": 215, "symmetry": "A1", "area_percent_of_strongest": 49, "kinetic_energy_and_motion": "Ga 84%"}, {"frequency_cm-1": 231, "symmetry": "B2", "area_percent_of_strongest": "<1", "kinetic_energy_and_motion": "Ga 80%, O 19%"}, {"frequency_cm-1": 300, "symmetry": "A1", "area_percent_of_strongest": 16, "kinetic_energy_and_motion": "O 71%, Ga 27%; stretches Ga–O"}, {"frequency_cm-1": 305, "symmetry": "B1", "area_percent_of_strongest": 6, "kinetic_energy_and_motion": "O 82%, Ga 16%; shifts OH groups"}, {"frequency_cm-1": 326, "symmetry": "B2", "area_percent_of_strongest": 5, "kinetic_energy_and_motion": "O 56%, Ga 44%"}, {"frequency_cm-1": 330, "symmetry": "A2", "area_percent_of_strongest": 8, "kinetic_energy_and_motion": "O 97%; shifts OH groups"}, {"frequency_cm-1": 341, "symmetry": "A1", "area_percent_of_strongest": 9, "kinetic_energy_and_motion": "O 97%"}, {"frequency_cm-1": 448, "symmetry": "B1", "area_percent_of_strongest": "<1", "kinetic_energy_and_motion": "O 84%, Ga 16%; stretches Ga–O"}, {"frequency_cm-1": 480, "symmetry": "B2", "area_percent_of_strongest": 2, "kinetic_energy_and_motion": "O 96%; shifts OH groups"}, {"frequency_cm-1": 493, "symmetry": "A1", "area_percent_of_strongest": 12, "kinetic_energy_and_motion": "O 84%; shifts OH groups"}, {"frequency_cm-1": 505, "symmetry": "A2", "area_percent_of_strongest": "<1", "kinetic_energy_and_motion": "O 90%; stretches Ga–O"}, {"frequency_cm-1": 548, "symmetry": "B2", "area_percent_of_strongest": 1, "kinetic_energy_and_motion": "O 90%"}, {"frequency_cm-1": 557, "symmetry": "A1", "area_percent_of_strongest": 4, "kinetic_energy_and_motion": "O 94%; stretches Ga–O"}, {"frequency_cm-1": 700, "symmetry": "B2", "area_percent_of_strongest": "<1", "kinetic_energy_and_motion": "O 99%; stretches Ga–O"}, {"frequency_cm-1": 1114, "symmetry": "A2", "area_percent_of_strongest": 2, "kinetic_energy_and_motion": "H 96%; turns OH groups"}, {"frequency_cm-1": 1145, "symmetry": "B1", "area_percent_of_strongest": "<1", "kinetic_energy_and_motion": "H 96%; turns OH groups"}, {"frequency_cm-1": 1285, "symmetry": "B2", "area_percent_of_strongest": 3, "kinetic_energy_and_motion": "H 96%; turns OH groups"}, {"frequency_cm-1": 1332, "symmetry": "A1", "area_percent_of_strongest": 2, "kinetic_energy_and_motion": "H 97%; turns OH groups"}, {"frequency_cm-1": 2777, "symmetry": "A1", "area_percent_of_strongest": 100, "kinetic_energy_and_motion": "H 93%; stretches O–H"}, {"frequency_cm-1": 2801, "symmetry": "B2", "area_percent_of_strongest": 33, "kinetic_energy_and_motion": "H 93%; stretches O–H"}], "optical_modes_by_where_symmetry_allows_them": {"Raman": "4A2", "Raman and infrared": "7A1 + 3B1 + 7B2"}, "mean_electronic_permittivity": 3.64}, "structure": {"cell": {"a": 2.958, "b": 4.346, "c": 4.905}, "sites": [["Ga", "2a", 0, 0.2216, 0], ["O", "2a", 0, 0.0068, 0.3473], ["O", "2a", 0, 0.4983, 0.642], ["H", "2a", 0, 0.3117, 0.5184]], "relaxed_in": "r²SCAN", "starting_structure": "a calculated one from the Materials Project"}, "ground_state": {"method": "r²SCAN", "program": "dft", "energy_above_hull_meV_per_atom": 14, "magnetic_order": "none"}, "notes_on_the_results": {"notes": ["In the vibration at 2777 cm⁻¹, with the largest move of an atom taken as 0.1 Å, the first-order changes of length include +0.11 Å for O–H (1.01 Å long).", "Polar modes are given at their transverse frequencies, with only the Raman area that is scattered within about 15 cm⁻¹ of those. Their longitudinal and oblique waves scatter at other frequencies, up to 2968 cm⁻¹, and are left out of the lines, the total and the shares.", "The remaining notes are on the crystal's structure and ground state.", "The crystal lies 14 meV per atom above another structure of this formula, a measured one (COD 2106422) in space group Pnma."]}, "run_times": {"this_property": ["r²SCAN DFPT Γ-point phonons, permittivity and Born charges with their ground state (8 atoms, 144 k-points, further k-points of its own for the field's response): 35 s on 4 vCPUs (Intel Xeon Platinum 8488C).", "r²SCAN DFPT Raman tensors and χ⁽²⁾ with their ground state (8 atoms, 96 k-points, 270-point k-mesh for the density and further k-points of its own for the field's response): 24 s on 16 vCPUs (AMD EPYC).", "Together these used 8.7 vCPU-minutes."]}}